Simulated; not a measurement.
{"formula": "YNbRh2Sb2", "space_group": "Pmn2_1", "property": "refractive index and optical absorption", "method": {"name": "r²SCAN by independent particles, moved to HSE06's gap, without excitons, local fields, phonons or spin–orbit coupling", "program": "dft", "known_error": "In our tests on 54 crystals with direct gaps over 1.2 eV, it missed the refractive index measured below the gap by 3% on average, while Abbe numbers were about a quarter too high, and absorption near the edge was often only half the measured."}, "notes": ["If p, d or f levels of Sb form a band edge, spin–orbit coupling mixes them, which can brighten a weak or forbidden transition, though not one that parity forbids, and can shrink the spread between polarisations.", "The onsets share the error of HSE06's gap. In our tests on 13 compounds of Ru, Rh or Os without moments, to which it gave under 2.3 eV, HSE06's gap was always wider than the measured one, by 0.35 eV on average."], "caution": "Some of these results are doubtful; see the notes after them.", "structure": {"cell": {"a": 4.476, "b": 8.972, "c": 6.337}, "sites": [["Y", "2a", 0, 0.1236, 0], ["Nb", "2a", 0, 0.6208, 0.0142], ["Rh", "2a", 0, 0.3905, 0.2737], ["Rh", "2a", 0, 0.849, 0.2341], ["Sb", "2a", 0, 0.13, 0.4957], ["Sb", "2a", 0, 0.624, 0.523]], "relaxed_in": "r²SCAN", "starting_structure": "a calculated one from the Open Quantum Materials Database"}, "values": {"refractive_index_at_long_wavelengths": 3.99, "electronic_permittivity": 15.9, "refractive_index_at_589_nm": 5.64, "refractive_index_at_589_nm_by_polarisation": {"along a": 5.52, "along b": 5.7, "along c": 5.7}, "birefringence_at_long_wavelengths": 0.027, "birefringence_at_589_nm": 0.179, "abbe_number": null, "onset_of_direct_absorption_at_1_per_μm_eV": 1.76, "onset_above_band_gap_eV": 0.63, "onset_of_direct_absorption_at_10_per_μm_eV": 2.03, "direct_absorption_at_589_nm_per_μm": 16, "efficiency_of_an_ideal_solar_cell_0.5_μm_thick_by_direct_absorption_percent": 16.4}, "ground_state": {"method": "r²SCAN", "program": "dft", "energy_above_hull_meV_per_atom": 0, "magnetic_order": "none"}, "notes_on_the_results": {"notes": ["Every transition is moved up by 0.28 eV, which makes the least direct gap 1.40 eV, as in HSE06. The band gap in HSE06 is 1.13 eV, and without phonons nothing is absorbed between the two.", "The transition across r²SCAN's least direct gap, at Γ, is forbidden or nearly so: its Kane energy 2|p|²/m is under 0.01 eV. The first transition at that point whose mean Kane energy is 1 eV or more lies 1.31 eV higher.", "Direct absorption that is under 1 per μm, but can still matter in a thick piece, begins at the least direct gap of 1.40 eV.", "Some polarisation reaches 1 per μm at 1.69 eV, and at 1.80 eV all of them do, a spread of 0.11 eV. By axis, it is first reached at 1.76 eV along a, 1.80 eV along b and 1.69 eV along c.", "Up to 8 eV, the mean ε₂, smoothed, has a peak of 26 at 2.7 eV.", "Light of 589 nm lies above the direct gap, so the index there is the real part of a complex one, which we haven't tested and which can change fast with the wavelength. The mean index rises by 0.2237 from 656 to 486 nm, for an Abbe number of 20.8, which doesn't count, since the crystal absorbs at or near those wavelengths.", "Sunlight (AM1.5G) offers 43.5 mA/cm² above the band gap of 1.13 eV, of which a film 500 nm thick on a mirror, with no reflection at its front, absorbs 21.9 by direct transitions. With only the radiative loss of a perfect absorber with that gap, a film's efficiency would be 16.4%.", "Spin–orbit coupling, which is left out, narrows the band gap by 0.06 eV, but hardly changes the least direct one.", "The remaining notes are on the crystal's structure and ground state.", "Without spin–orbit coupling, a narrow gap in r²SCAN of a compound of Sb, Te, Hg or Tl can be too wide as well as too narrow."]}, "run_times": {"this_property": ["HSE06 single point with band energies (12 atoms, 72 k-points, bands at 5 k-points): 49 s on 16 vCPUs (AMD EPYC).", "r²SCAN single point with independent-particle optics, 2 runs (12 atoms, 120 k-points): 56 s (1 k-point for the optics, 58 empty bands) and 22 min (89 empty bands) on 4 vCPUs (AMD EPYC).", "Together these used 1.7 vCPU-hours."]}}